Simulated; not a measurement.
{"property": "binding of a point defect to a dislocation", "host": "GaN", "host_structure": "wurtzite", "dislocation": "perfect basal screw dislocation", "burgers_vector": "1/3⟨11-20⟩, 3.18 Å long", "line": "⟨11-20⟩", "form": "shuffle set, in the middle of a six-membered ring (rings as seen along the line)", "defect": "B in place of Ga", "series": ["Substitutes for Ga, and its vacancy, at the perfect basal screw dislocation (shuffle set) in GaN, by defect", "B in place of Ga at the dislocations of GaN, by dislocation"], "definition": "The defect's energy in the perfect crystal less that at its best place found at the core, each over the same cell without it, so that a positive value means attraction. The defect is defined by the atoms added and removed, and may take any shape. The main value has the Fermi level at the middle of each method's own gap, and on each side the charge that HSE06 makes stable there, among those found. The cores' own bands keep their filling.", "cell": "A periodic cell of 576 atoms, 12.7 Å long along the line, has two straight dislocations of opposite sign. Each lies 16 Å from the nearest other, and the cell was strained to cancel its mean stress, except along the line. They were begun undissociated, and the cell is too small for widely split partials. One dislocation takes the defect.", "method": "Plane-wave PAW DFT in our DFT code, at 0 K, with no vibrations or spin–orbit coupling. Every run has a cutoff of 330 eV (the middle of its fade, and below the program's default for many elements) and Gaussian smearing of 0.01 eV. r²SCAN relaxed the structures, at its own lattice. The values in HSE06 and a dielectric-dependent r²SCAN hybrid (18.4% exact exchange, which is 1/ε∞ in r²SCAN) are single points on those. Each supercell's energy follows our DFT code's search for lower electronic states, magnetic ones included. The reference is a perfect supercell of 576 atoms with the same length along the line. Forces are under 0.02 eV/Å, at the k-point (¼, ¼, ¼). Charged cells have Kumagai and Oba's correction, with r²SCAN's static permittivity (a mean of 9.9), and the two cells are aligned by the potential at the atoms farthest from the cores. A charge counts only where our own test finds its carriers bound to the defect, and not spread through the cell or along a core. A carrier that only a hybrid's own relaxation would trap is missed.", "search": "At the core the learned potential PET-MAD made 57 relaxations, from unlike sites and from random leaps. At each charge of the main search another learned potential relaxed 34 starts. DFT relaxed 10 structures: the lowest of those and some sites picked for their strain or bonding, and at other charges its own lowest. The perfect crystal was searched likewise, with 5 in DFT.", "known_errors": "This kind of calculation missed its small check against measurements. In Si, r²SCAN binds neutral O 44% and neutral B 90% more strongly than measured, and neutral Au 53% more weakly, though measurements average over sites. A weaker check of sites, mostly against images of nitride alloys, passed with 9 of 10: in eight cases in GaN, AlN and diamond (four from one experiment) r²SCAN puts the solute on the observed side of the core, as its size alone would, and in GaN it picks the dislocation that gathers more Al, but not the one that gathers more Mg. Binding energies in other hosts, and the charge levels, are unchecked. In 15 repeats, a cell with 1.8 times the atoms changed r²SCAN's binding by 0.025 eV (3%) on average, and by up to 0.08 eV (20%) for a charged dopant in GaAs. In 5, a longer line changed it by 0.016 eV (1%) on average. In 29 random cases, two searches from different seeds, one twice as wide and neither with exchanges of atoms, gave main values within 0.05 eV in 25. For a vacancy and an interstitial in SiC they differed by 0.6 and 0.7 eV (19 and 66%). In 6 cases the energy at some charge differed by over 0.1 eV, so the other charges and the levels are less sure. On 67 bindings in 14 semiconductors, r²SCAN in VASP differed by 0.024 eV (2%) on average, and at most by 0.18 eV (43%), for Cu in InP. That leaves out five in which VASP ended in another spin state, and those in which it gave no value. In 58 tests of r²SCAN, PBEsol and RPBE on small cells, these settings gave forces within 0.5% of those at 600 eV with the default cores.", "doubts": ["Some of these results are doubtful; see the notes after them."], "charge": {"at_the_core": 0, "in_the_perfect_crystal": 0}, "binding_energy_eV": {"r²SCAN": 1.44, "HSE06": 1.49, "dielectric-dependent r²SCAN hybrid": 1.85}, "agreement": "All find attraction. They span 0.41 eV, or 26% of their mean size.", "second_code": {"about": "r²SCAN single points on the same structures and k-points, in VASP at 520 eV with its own PAW files and from the same starting moments, with the charge 0 on both sides.", "binding_eV": {"VASP": 1.26, "our DFT code": 1.44}}, "by_charge": {"+2": {"r²SCAN at the core": "not calculated", "r²SCAN in the perfect crystal": "leaves holes in a band"}, "+1": {"r²SCAN at the core": "3 N at 1.41–1.56 Å, 1.0 μB", "r²SCAN in the perfect crystal": "not calculated"}, "0": {"r²SCAN at the core": "3 N at 1.41–1.56 Å, 0.0 μB", "r²SCAN in the perfect crystal": "4 N at 1.66–1.68 Å, 0.0 μB", "binding_eV": {"r²SCAN": 1.44, "HSE06": 1.49}}, "−2": {"r²SCAN at the core": "not calculated", "r²SCAN in the perfect crystal": "leaves electrons in a band"}}, "charge_levels": {"about": "Transitions between the charges that count, in eV above the perfect crystal's valence edge, so with no shallow, hydrogen-like ones. HSE06 has only the charges that r²SCAN makes stable, or nearly so, in or near its gap, at the core or in the crystal. The core's are given only within the window in which the clean core stays neutral, as judged by the clean array's bands and by opening a bond to trap two carriers, with like trials of one. Here it's narrowed by a deeper trap, which separate runs found by relaxing a guest's charged form without the guest.", "r²SCAN": {"crystal's_gap": 2.37, "in_the_perfect_crystal": "none found", "window": [0.16, 2.15], "at_the_core": {"+1/0": 0.69}, "binding_eV_with_the_Fermi_level_at_the_window's_ends": [1.96, 1.44]}, "HSE06": {"crystal's_gap": 3.21, "in_the_perfect_crystal": "none found", "window": [0.24, 2.98], "at_the_core": {"+1/0": 1.08}, "binding_eV_with_the_Fermi_level_at_the_window's_ends": [2.33, 1.49]}}, "by_place": {"about": "r²SCAN's binding at each unlike place that it relaxed, with the charge 0 there and in the perfect crystal.", "columns": ["x from the core's middle (Å)", "y", "the clean site's volume (% over the crystal's)", "nearest atoms", "binding (eV)"], "rows": [[-2.0, -0.6, 0.2, "3 N at 1.41–1.56 Å", 1.44], [-2.1, -0.6, 0.2, "3 N at 1.46–1.53 Å", 1.39], [-0.5, 2.0, 2.1, "3 N at 1.46–1.54 Å", 1.13], [-3.4, 1.9, 0.1, "3 N at 1.51–1.55 Å", 0.23], [7.5, -8.6, 0.0, "4 N at 1.66–1.67 Å", 0.01, "between the dislocations"], [1.2, -1.4, 2.1, "3 N at 1.46–1.58 Å", -0.15], [2.0, 1.8, -0.8, "4 N at 1.65–1.68 Å", -0.19]]}, "structures_in_r²SCAN": {"about": "Of the main states. Atoms are given in Å from the guest, with z along the line, and at the core y normal to (0001). The crystal's nearest neighbours are 1.95 Å apart. A Löwdin charge depends on its basis, and suits only a comparison of the two places.", "clean_core": {"period_ang": 3.18, "in_6.37_ang_of_line": {"rings_of_3_4_5_or_7_atoms": {}, "atoms_without_their_four_usual_neighbours": {}}, "shortest_and_longest_bonds_ang": {"Ga–N": [1.9, 2.14]}, "least_and_greatest_bond_angle_deg": [91, 130]}, "at_the_core": {"ang_from_the_core's_middle": 2.1, "clean_site's_Voronoi_volume_percent_over_the_crystal's": 0.2, "clean_site's_neighbours": {"N": 4}, "electron's_potential_energy_at_the_clean_site_over_the_far_atoms'_eV": -0.24, "nearest_atoms": "3 N at 1.41–1.56 Å", "ang_off_its_site": 0.72, "host_atoms_that_moved_over_0.3_bonds": 1, "Lowdin_charge_e": 0.36, "moment_added_to_the_cell_muB": 0.0, "atoms": ["B 0.00 0.00 0.00", "N 1.16 -0.76 -0.24", "N 0.08 1.54 -0.21", "N -1.38 -0.65 0.35", "Ga -2.54 -0.11 -1.22", "Ga 1.13 2.32 1.25", "Ga -1.66 2.42 0.02", "Ga 2.93 -0.19 0.32", "Ga 1.19 -2.68 -0.35", "Ga 0.03 -0.04 -3.01", "Ga -2.52 -0.12 1.91", "Ga -1.49 -2.70 0.79", "Ga 1.18 2.35 -1.90", "Ga 0.06 -0.04 3.25", "N 1.51 -0.94 2.79", "N -1.66 -0.80 -2.78", "N 0.13 1.83 2.94"]}, "in_the_perfect_crystal": {"nearest_atoms": "4 N at 1.66–1.68 Å", "ang_off_its_site": 0.0, "host_atoms_that_moved_over_0.3_bonds": 0, "Lowdin_charge_e": 0.41, "moment_added_to_the_cell_muB": 0.0, "relaxation_volume_from_the_cell's_pressure_ang3": -13.2, "atoms": ["B 0.00 0.00 0.00", "N 1.57 -0.55 0.00", "N -0.78 -0.55 1.36", "N -0.78 -0.55 -1.36", "N 0.00 1.68 0.00", "Ga 1.80 2.52 0.00", "Ga -0.90 2.52 1.56", "Ga -0.90 2.52 -1.56", "Ga 2.68 0.00 1.56", "Ga 2.68 0.00 -1.57", "Ga 1.78 -2.54 0.00", "Ga -0.89 -2.54 1.54", "Ga -2.69 0.00 1.54", "Ga -0.89 -2.54 -1.55", "Ga -2.69 0.00 -1.54", "Ga 0.01 0.00 3.11", "Ga 0.01 0.00 -3.11", "N 0.00 -3.26 0.00"]}}, "notes_on_the_results": {"doubts": ["Atoms over two bonds from the defect moved by up to 0.6 Å, so the core has shifted or been rebuilt, and the value holds for one defect in each 13 Å of line."]}, "run_times": ["r²SCAN relaxation of the host alone in the dipole's cell, with a search for lower electronic states, in our DFT code (576 atoms): 417 s on 32 vCPUs (AMD EPYC).", "a search of a defect's sites and shapes, with the learned potential PET-MAD, 2 runs (576 atoms): 309 to 458 s each on 16 vCPUs (AMD EPYC).", "r²SCAN relaxation of the defect in the dipole's cell, with a search for lower electronic states, in our DFT code, 8 runs (576 atoms): 415 to 1,972 s each on 32 vCPUs (AMD EPYC).", "relaxations with a learned potential, and not DFT, 7 runs (576 atoms): 6 to 15 s each on one shared H100.", "r²SCAN relaxation of the defect in the dipole's cell, with a search for lower electronic states, in our DFT code, 2 runs (576 atoms): 34 to 59 s each on one H100.", "r²SCAN relaxation of the host after the guest has left, in the dipole's cell, with a search for lower electronic states, in our DFT code, 2 runs (576 atoms): 37 to 59 s each on one H100.", "HSE06 single point of the defect in the dipole's cell, with a search for lower electronic states, in our DFT code, 2 runs (576 atoms): 67 to 75 s each on one H100.", "HSE06 single point of the host alone in the dipole's cell, with a search for lower electronic states, in our DFT code (576 atoms): 57 s on one H200.", "r²SCAN relaxation of carriers that the clean core traps, in the dipole's cell, with a search for lower electronic states, in our DFT code, 4 runs (576 atoms): 450 to 2,179 s each on 32 vCPUs (AMD EPYC, Intel Xeon).", "dielectric-dependent r²SCAN hybrid single point of the defect in the dipole's cell, with a search for lower electronic states, in our DFT code (576 atoms): 81 s on one H100.", "dielectric-dependent r²SCAN hybrid single point of the host alone in the dipole's cell, with a search for lower electronic states, in our DFT code (576 atoms): 71 s on one H200.", "r²SCAN relaxation of the host alone in the perfect supercell, with a search for lower electronic states, in our DFT code (576 atoms): 513 s on 32 vCPUs (AMD EPYC).", "r²SCAN relaxation of the defect in the perfect supercell, with a search for lower electronic states, in our DFT code, 5 runs (576 atoms): 418 to 690 s each on 32 vCPUs (AMD EPYC).", "HSE06 single point of the defect in the perfect supercell, with a search for lower electronic states, in our DFT code (576 atoms): 59 s on one H200.", "HSE06 single point of the host alone in the perfect supercell, with a search for lower electronic states, in our DFT code (576 atoms): 57 s on one H200.", "dielectric-dependent r²SCAN hybrid single point of the defect in the perfect supercell, with a search for lower electronic states, in our DFT code (576 atoms): 75 s on one H200.", "dielectric-dependent r²SCAN hybrid single point of the host alone in the perfect supercell, with a search for lower electronic states, in our DFT code (576 atoms): 70 s on one H200."]}